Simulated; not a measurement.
{"property": "migration barrier of a dopant or an impurity", "host": "GaSb", "host_structure": "zinc-blende", "guest": "H", "defect": "interstitial H", "charge": -1, "unpaired_electrons": 0, "choice_of_charge": "A rough first look in r²SCAN tried the charges +1 and −1. This one was taken as the lowest of those over part of the gap. It needn't be the stable one at a given Fermi level.", "definition": "The highest point of the lowest path that was found on which the guest can travel without end in at least one direction, counted from the defect's lowest form (a form is a relaxed local minimum), at a fixed charge and spin. As for diffusion in equilibrium, the path needn't pass through that form, though a guest that starts there has to get out of it first. The guest may take a host atom's site while that atom stays beside it (within 3.3 Å for the lowest form, unless the path has a lower one, and about 4.7 Å on the way, or 0.3 Å more in the larger cell). It leaves out the energy to form the defect, and any trapping at others.", "method": "Plane-wave PAW DFT in our DFT code, on the host's r²SCAN lattice, with the supercell fixed and all atoms free. Forms were relaxed from many starts and joined by climbing-image elastic bands, in r²SCAN at 420 eV, in 64 sites with 2×2×2 k-points. The search then went on from its low forms and hops in 128 sites with one mean-value k-point. In all it took 112 relaxations and 81 bands in r²SCAN. r²SCAN's barrier is from single points on the deciding structures, at 520 eV with 2×2×2 k-points. HSE06's adds to each of those the change from r²SCAN to HSE06 in the 64-site cell, where both relaxed the forms and the bands. HSE06 had no search of its own. The barrier has no spin polarisation. Single points at 420 eV, with the searches' k-points, then tested the lowest form and the highest saddle against r²SCAN's triplet and, if that lay under 2.5 eV above, against a start with opposite spins. Warnings about magnetism can come from those. A charged cell has a uniform background, and no correction, which would nearly cancel in a barrier. There is no zero-point, thermal, spin–orbit or added dispersion term.", "known_errors": "Against measured barriers of interstitials, r²SCAN missed 13 in covalent semiconductors, mostly silicon, by 0.11 eV on average (at worst 0.75 too low); 5 of H, Li and He in TiO₂, SnO₂ and In₂O₃ by 0.42 eV on average (at worst 1.15 too low); and 10 loosely measured ones, most in nitrides, by 0.43 eV on average (at worst 1.15 too low). HSE06 did about as well. None was of a halogen or in HfO₂, ZrO₂ or Al₂O₃, and a measured barrier can include trapping or be along a harder direction. The search can miss a lower form or path. A second one, with other random starts and twice the effort, moved 3 of 97 barriers by over 0.1 eV. VASP, on the same structures, came within 0.02 eV of 18 r²SCAN barriers of closed-shell defects in hosts with a gap, on average, and 0.11 at worst.", "migration_barrier_eV": {"r2SCAN": 0.91, "HSE06": 0.95}, "r2SCAN_barrier_is_for_travel": "in all three dimensions, to within about 0.05 eV", "directions": {"about": "These are r²SCAN's as relaxed, and those by extent count from form A. Directions and planes are in the conventional cell, and stand for their equivalents, which together may span more dimensions than one path does. All but the lowest had a lighter search, and so are upper bounds.", "r2SCAN_barriers_by_extent_of_travel_eV": {"in all three dimensions": 0.81}}, "path": {"about": "Structures and energies here are r²SCAN's as relaxed, before the final single points, and energies count from form A. A letter stands for all of a form's copies by symmetry, and a hop may be taken either way. Up to five of the lowest forms are listed, with those on the path. Other atoms than those named may lie well off their sites.", "forms": {"A": {"r2SCAN_energy_eV": 0.0, "is": "H between the sites. Nearest to the guest are 1 Ga at 1.61 Å."}, "B": {"r2SCAN_energy_eV": 0.47, "is": "H between the sites. Nearest to the guest are 2 Sb at 2.17 to 2.18 Å."}, "C": {"r2SCAN_energy_eV": 0.76, "is": "H between the sites, with a displaced Sb atom 2.4 Å from it. Nearest to the guest are 1 Ga at 1.56 Å."}}, "hops": [{"hop": 1, "between": ["A", "A"], "largest_moves": "Ga by 1.1 Å and Ga by 1.0 Å", "r2SCAN_energies_along_it_eV": [0.0, 0.08, 0.17, 0.15, 0.02, -0.01]}, {"hop": 2, "between": ["A", "A"], "largest_moves": "H by 4.2 Å and Ga by 1.6 Å", "r2SCAN_energies_along_it_eV": [0.0, 0.11, 0.42, 0.67, 0.86, 0.91, 0.87, 0.61, 0.33, 0.09, -0.01], "is_the_highest": true}], "a_sequence_of_hops_that_repeats": [1, 2], "at_the_highest_saddle": "Nearest to the guest are 1 Ga at 1.71 Å."}, "r2SCAN_as_relaxed_by_sites_in_the_supercell_eV": {"64": 0.92, "128": 0.81, "64, for the larger cell's form and saddle": 0.92}, "structures": {"about": "The cells are the host's r²SCAN ones. The atoms are those within 4.5 Å of the guest, in Å from it, as r²SCAN relaxed them. The saddle needn't lie beside the lowest form.", "space_group": "F-43m (216)", "conventional_cell_ang": [[6.132, 0.0, 0.0], [0.0, 6.132, 0.0], [0.0, 0.0, 6.132]], "supercell_ang": [[0.0, 12.265, 12.265], [12.265, 0.0, 12.265], [12.265, 12.265, 0.0]], "lowest_form": ["H 0.00 0.00 0.00", "Ga -0.92 -0.94 -0.94", "Ga -1.54 1.55 1.55", "Ga 1.57 1.54 -1.58", "Ga 1.57 -1.59 1.54", "Sb 0.02 3.04 -0.01", "Sb 0.02 -0.01 3.04", "Sb 3.07 -0.01 -0.01", "Sb -3.13 0.05 0.05", "Sb 0.07 0.03 -3.16", "Sb 0.07 -3.16 0.03"], "highest_saddle": ["H 0.00 0.00 0.00", "Ga 0.05 -1.70 0.09", "Sb 1.86 -0.82 -1.62", "Sb -1.65 -0.80 1.89", "Sb -1.38 2.20 -1.37", "Ga 0.20 0.75 -2.97", "Ga -2.98 0.76 0.21", "Sb 1.59 2.20 1.60", "Ga 3.20 0.76 0.03", "Ga 0.02 0.77 3.22", "Ga 0.10 3.81 0.11", "Sb -1.35 -3.59 -1.35", "Sb 1.54 -3.60 1.54"]}, "warnings_in_any_run_including_those_set_aside": {"cutoff_below_recommended": "The cutoff of 420 eV is below the recommended 500 eV.", "neb_end_point": "The first end point is at least 0.061 eV higher than another geometry on the same side of the energy maximum, so the barrier from this end point is underestimated.", "barrier_in_doubt": "The path is highest at an end point, so it has no barrier, to the accuracy of force_tolerance.", "lost_moment": "An atom or the cell lost its initial magnetic moment."}, "run_times": ["a first look at one charge, with several r²SCAN relaxations side by side, in our DFT code (65 atoms): 814 s on 16 vCPUs (AMD EPYC).", "a stretch of the search, which is many r²SCAN relaxations and elastic bands, in our DFT code, 11 runs (65 to 129 atoms): 644 to 6,841 s each on 16 vCPUs (AMD EPYC).", "r²SCAN single point, in our DFT code, 2 runs (65 atoms): 73 to 99 s each on 16 vCPUs (AMD EPYC).", "r²SCAN single point, at the higher cutoff and on the finer mesh, in our DFT code, 4 runs (129 atoms): 232 to 254 s each on 16 vCPUs (AMD EPYC).", "relaxations in r²SCAN and then in HSE06, in our DFT code (65 atoms): 402 s on 16 vCPUs (AMD EPYC).", "elastic bands in r²SCAN and then in HSE06, with their ends' relaxations, in our DFT code, 3 runs (65 atoms): 940 to 1,096 s each on 32 vCPUs (AMD EPYC).", "HSE06 single point, in our DFT code (65 atoms): 353 s on 16 vCPUs (AMD EPYC).", "r²SCAN single points that test a closed shell against spin-polarised states, in our DFT code (129 atoms): 522 s on 16 vCPUs (AMD EPYC).", "r²SCAN and HSE06 single points that test a closed shell against spin-polarised states, in our DFT code, 2 runs (65 atoms): 1,713 to 2,088 s each on 16 vCPUs (AMD EPYC)."]}